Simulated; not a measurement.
{"formula": "Zr3Pd4Bi2Sb2", "space_group": "I-42m", "property": "effective masses", "method": {"name": "r²SCAN without spin–orbit coupling or phonons, as the bare bands' conductivity masses, averaged over each edge's carriers at 300 K", "program": "The DFT code and BoltzTraP2 26.3.1", "known_error": "In our tests against HSE06 with spin–orbit coupling, r²SCAN's mean masses were 8% off for the electrons of 12 semiconductors and 13% off for the holes of nine, which were mostly too light."}, "notes": ["A carrier's mass is the harmonic mean over directions.", "The distance to the next band is the least at one k-point, among the states within 0.1 eV of the edge.", "Values are capped at 50 mₑ. A heavier mass is only rough, and the interpolation's noise can make it far too light.", "Coordinates of k are in the reciprocal axes of the conventional cell.", "The remaining notes are on the crystal's structure and ground state.", "Without spin–orbit coupling, the gap in r²SCAN of a compound of Pb, Bi or Po can be far wider than the real one, as it is in PbTe and Bi₂Te₃."], "values": {"electron_mass_mₑ": 0.36, "electron_masses_by_direction_mₑ": {"in the ab plane": 0.27, "along c": 0.97}, "electron_density_of_states_mass_mₑ": 0.39, "effective_density_of_conduction_states_at_300_K_per_cm3": 6.2e+18, "conduction_bottom_at": "zone-boundary point k = (0, 0, 1)", "distance_to_the_next_conduction_band_eV": 0.16, "hole_mass_mₑ": 0.56, "hole_masses_by_direction_mₑ": {"in the ab plane": 0.38, "along c": "over 50"}, "hole_density_of_states_mass_mₑ": 1.7, "effective_density_of_valence_states_at_300_K_per_cm3": 5.4e+19, "valence_top_at": "zone-boundary point k = (0.5, 0.5, 0)", "distance_to_the_next_valence_band_eV": 0.46}, "structure": {"cell": {"a": 6.389, "c": 12.739}, "sites": [["Zr", "2a", 0, 0, 0], ["Zr", "4d", 0, 0.5, 0.25], ["Pd", "8i", 0.2383, 0.2383, 0.1331], ["Bi", "4c", 0, 0.5, 0], ["Sb", "4e", 0, 0, 0.2604]], "relaxed_in": "r²SCAN", "starting_structure": "a calculated one from the Open Quantum Materials Database"}, "ground_state": {"method": "r²SCAN", "program": "dft", "energy_above_hull_meV_per_atom": 0, "magnetic_order": "none"}, "notes_on_the_results": {"notes": ["Holes, whose edge lies at the zone-boundary point k = (0.5, 0.5, 0): 0.38 mₑ in the ab plane and 80 along c, with a harmonic mean of 0.56. Their density-of-states mass, with all bands and valleys, is 1.66 mₑ. At the edge's own wavevector, the next band lies 0.54 eV lower. Among the states within 0.1 eV of the edge, that vertical distance falls to about 0.46 eV."]}, "run_times": {"this_property": ["r²SCAN single point with band energies (11 atoms, 5×5×5 k-mesh, bands at 27 k-points): 26 s on 4 vCPUs (AMD EPYC).", "r²SCAN single point with band energies, 5 runs (11 atoms, 5×5×5 k-mesh): from 18 s (bands at 196 k-points) to 30 s (bands at 320 k-points) on 16 vCPUs (AMD EPYC), summing to 2.0 min.", "BoltzTraP2, band interpolation and Boltzmann transport (11 atoms, 7 bands, 596 irreducible k-points): 12 s on 4 vCPUs (Intel Xeon).", "Together these used 35 vCPU-minutes."]}}